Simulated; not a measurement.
{"formula": "Fe2Co3Ni", "space_group": "Cmmm", "property": "relaxed structure and formation energy", "method": {"name": "r²SCAN", "program": "dft", "known_error": "On magnetic metals in our tests, it missed measured formation enthalpies by 0.08 eV per atom and volumes by 2% on average. Its competing phases and elements may have used any of our builds. Put on one zero, their energies agreed within 0.13 meV per atom in nine of ten, but about one magnetic run in fifty ended in another state."}, "notes": ["A learned potential took the relaxation's first steps, and DFT finished it. No distortion of lower symmetry was looked for, except any that an order of spins or orbitals brings, so the crystal may be unstable against one.", "The hull is built from a list of measured and predicted phases of these elements, in the same method. Most of those were relaxed by a learned potential and then loosely by DFT, which in a few left the potential's cell as it was.", "In our tests the cohesive energies of 22 transition metals missed by 0.4 eV per atom on average, and a compound carries its elements' errors in proportion.", "The states at the Fermi level are averaged over about 0.1 eV.", "A label such as Co1 counts that element's sites, in the structure's order.", "The formation energy is relative to ferromagnetic bcc Fe, ferromagnetic fcc Co (lower in r²SCAN than its usual form) and ferromagnetic fcc Ni.", "Our list of phases has no other structure of this formula, so none was compared.", "r²SCAN puts the magnetic metals Cr, Fe and Co too low in energy beside many of their compounds, so one that has been made can seem unstable, most of all where that element is among its competing phases. In our tests, the formation energies of CoSb, Co₂P, Zr₂Co, HfCo₂, FeGe, FeSi and Cr₃Si lay about 0.1 to 0.2 eV per atom above measured ones, but those of Pt's alloys with Cr or Fe (CrPt₃, FePt, FePt₃ and Fe₃Pt) lay about as far below.", "r²SCAN can give a metal moments that are too large, or that the real one lacks, and can choose the wrong order."], "values": {"formation_energy_eV_per_atom": -0.099, "energy_above_hull_meV_per_atom": 55, "cohesive_energy_eV_per_atom": 4.79, "band_gap_eV": 0.0, "states_at_fermi_level_per_eV_per_atom": 0.6, "unenhanced_sommerfeld_coefficient_mJ_per_K2_per_mol_of_atoms": 1.42, "density_g_per_cm3": 8.6, "volume_Å3_per_atom": 11.17, "magnetic_order": "ferromagnetic", "kind_of_order_is_decided_in_this_method": true, "net_moment_μB_per_formula_unit": 11.92, "dimensions_of_bonding": 3, "is_polar": false, "nearest_neighbours_Å": {"Fe–Co": 2.42, "Co–Ni": 2.44}, "neighbours": {"Fe": "8 Co (2 at 2.42, 4 at 2.44 and 2 at 2.45 Å), 2 Ni at 2.78 Å and 4 Fe (2 at 2.82 and 2 at 2.87 Å)", "Co1": "4 Fe at 2.42 Å, 4 Ni at 2.44 Å and 6 Co (4 at 2.79 and 2 at 2.87 Å)", "Co2": "6 Fe (4 at 2.44 and 2 at 2.45 Å), 2 Ni at 2.45 Å and 6 Co (2 at 2.78, 2 at 2.79 and 2 at 2.87 Å)", "Ni": "8 Co (4 at 2.44 and 4 at 2.45 Å), 4 Fe at 2.78 Å and 2 Ni at 2.87 Å"}, "lowest_mixture_of_other_formulas": [{"formula": "FeCo", "space_group": "Pm-3m", "share_of_atoms": 0.6, "formation_energy_eV_per_atom": -0.219, "structure_is_from": "the Materials Project"}, {"formula": "Co3Ni", "space_group": "P6_3/mmc", "share_of_atoms": 0.267, "formation_energy_eV_per_atom": -0.021, "structure_is_from": "the Materials Project"}, {"formula": "FeNi3", "space_group": "Pm-3m", "share_of_atoms": 0.133, "formation_energy_eV_per_atom": -0.13, "structure_is_from": "the Materials Project"}], "energy_above_that_mixture_meV_per_atom": 55}, "structure": {"cell": {"a": 3.944, "b": 11.851, "c": 2.869}, "sites": [["Fe", "4i", 0, 0.335, 0], ["Co", "2c", 0.5, 0, 0.5], ["Co", "4j", 0, 0.1671, 0.5], ["Ni", "2a", 0, 0, 0]], "relaxed_in": "r²SCAN", "before_relaxation": {"source": "a calculated one from the Alexandria database", "space_group": "Cmmm", "cell": {"a": 3.928, "b": 11.788, "c": 2.928}, "sites": [["Fe", "4i", 0, 0.3366, 0], ["Co", "2c", 0.5, 0, 0.5], ["Co", "4j", 0, 0.1687, 0.5], ["Ni", "2a", 0, 0, 0]]}}, "run_times": {"relaxation_and_ground_state": ["The learned potential PET-OMat, first guess at the structure, which DFT may not use (6 atoms): 13 s on 4 vCPUs (AMD EPYC).", "r²SCAN single point, 21 runs: from 9 s (6 atoms, 120 k-points, spin-polarised) to 45 s (6 atoms, 640 k-points, spin-polarised, light settings) on 4 vCPUs (Intel Xeon), summing to 9.8 min.", "r²SCAN single point, 14 runs (spin-polarised): from 15 s (12 atoms, 320 k-points, light settings) to 63 s (12 atoms, 336 k-points, light settings) on 16 vCPUs (Intel Xeon), summing to 6.7 min.", "r²SCAN relaxation, 4 runs (spin-polarised): from 16 s (6 atoms, 1,296 k-points, 4 steps) to 30 s (12 atoms, 280 k-points, 6 steps) on 16 vCPUs (Intel Xeon), summing to 93 s.", "r²SCAN single point with band energies (6 atoms, 1,296 k-points, bands at 489 k-points, spin-polarised): 16 s on 16 vCPUs (Intel Xeon).", "Together these used 2.9 vCPU-hours."]}}